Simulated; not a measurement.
{"material": "amorphous Zn₄₃Al₃₃Sn₂₄ oxide", "family": "amorphous oxide semiconductors", "design": {"base": "Zn", "second": "Al", "second_percent": 33, "third": "Sn", "third_percent": 24, "fourth": null, "fourth_percent": 0}, "nominal_atomic_percent": {"Al": 13.72, "O": 58.42, "Sn": 9.98, "Zn": 17.88}, "method": "The learned potential PET-MAD-S 1.6 cooled 6 melts of about 101 atoms (starting temperature 3100 to 3900 K) at 69 to 85 K/ps, with its pressure corrected to DFT's, to 45% of their starting temperature, and then to 300 K in a few ps. r²SCAN+rVV10 then relaxed each glass's atoms and volume at 0 K. Springs kept the hot anions from pairing. So fast a quench leaves more disorder than a real glass has, and the composition may really crystallise or unmix. VASP then calculated the cells in r²SCAN+rVV10 at one k-point, without spin. A cell counts as relaxed if no force is over 0.15 eV/Å. A learned potential proposes how the ions follow a strain or a field, and directions in which it slides are pinned. That can leave one cell's modulus a fifth too high. The moduli are Voigt's averages, an upper bound. Neighbours are counted within 1.32 times the cation's usual distance to its three nearest anions, and their means are over the cations. The mean bond length averages each kind of bond's median. The formation energy is from the elements' crystals and molecules, whose runs had their own cutoff and k-meshes, with no correction. The electrons' responses are plain r²SCAN's. The spectrum is of independent electrons on a finer mesh, with the empty bands raised by HSE06's shift. Tauc's line is fitted where α is 30,000 to 200,000 per cm, and no gap is given where it ends well below the cells' lowest transitions. The index is at 633 nm, from ε∞ in a finite field, with that spectrum's dispersion.", "check_against_measurements": {"summary": "Against measurements on dense films and bulk glasses of oxides and oxynitrides, this method's mean error, and its root-mean-square error in a change, were: density 1% low and 5% (45 cases); Young's modulus 18% low and 21% (29 cases); index 1% high and 3% (34 cases); dielectric constant κ 3% low and 37% (76 cases); Tauc gap 13% low and 23% (31 cases, and 1 with no value). Over amorphous materials of all sorts, they were 1% high and 2% for 50 bond lengths, and 1% high and 13% for 53 coordination numbers. No formation energy or thermal conductivity was compared.", "properties": {"density": {"bar": "met", "least_change_taken_as_resolved": "12%"}, "Young's modulus": {"bar": "missed, with an error in a change of 21% (23% among films), against a bar of 11% and 64% for predicting no change", "least_change_taken_as_resolved": "26%"}, "refractive index": {"bar": "missed, with an error in a change of 4.1% among films, against a bar of 3.5% and 19% for predicting no change", "least_change_taken_as_resolved": "7%"}, "dielectric constant κ": {"bar": "missed, with an error in a change of 37% (45% among films), against a bar of 15% and 90% for predicting no change", "least_change_taken_as_resolved": "57%"}, "mean bond length": {"bar": "missed, with an error in a change of 2.7% among films, against a bar of 2% and 22% for predicting no change", "least_change_taken_as_resolved": "4%"}, "mean coordination number": {"bar": "missed, with an error in a change of 13% (15% among films), against a bar of 10% and 69% for predicting no change", "least_change_taken_as_resolved": "17%"}}}, "density_g_per_cm3": {"mean": 4.973, "standard_error": 0.065, "cells": 6}, "youngs_modulus_gpa": {"mean": 108.233, "standard_error": 7.506, "cells": 5}, "refractive_index": {"mean": 1.9, "standard_error": 0.004, "cells": 4}, "static_dielectric_constant": {"mean": 12.268, "standard_error": 0.253, "cells": 4}, "mean_coordination": {"mean": 4.647, "standard_error": 0.068, "cells": 6}, "mean_bond_length_angstrom": {"mean": 1.947, "standard_error": 0.006, "cells": 6}, "formation_energy_ev_per_atom": {"mean": -2.174, "standard_error": 0.005, "cells": 6}, "reuss_lower_bound_on_youngs_modulus_gpa": 94.75, "neighbours": {"Al": {"O": {"number": 4.417, "median_distance_angstrom": 1.792}}, "O": {"Al": {"number": 1.048, "median_distance_angstrom": 1.792}, "Sn": {"number": 0.969, "median_distance_angstrom": 2.057}, "Zn": {"number": 1.291, "median_distance_angstrom": 1.991}}, "Sn": {"O": {"number": 5.717, "median_distance_angstrom": 2.057}}, "Zn": {"O": {"number": 4.231, "median_distance_angstrom": 1.991}}}, "notes_on_the_results": {"remarks": ["Cell 1 gave no elastic constants. They came out unstable, which this method's noise can cause.", "HSE06's highest filled and lowest empty levels at Γ, which may be a defect's, lie 3.07, 3.19, 2.87, 2.95 eV apart in the cells. It puts the six levels on each side of the gap 1.22 eV further apart, on average, than r²SCAN does.", "No Tauc gap is given, since the fitted line ends below the cells' lowest transitions.", "The cells' own indices are 1.904, 1.896, 1.910, 1.891, and those cells' mean density is 5.071 g/cm³."]}, "run_times": ["melt and quench on the learned potential PET-MAD-S 1.6 (with VASP's single points, to correct its pressure), 6 runs (101 atoms): 2,052 to 4,662 s each on 16 vCPUs (AMD EPYC, Intel Xeon).", "r²SCAN+rVV10 relaxation in VASP, 6 runs (101 atoms): 604 to 1,335 s each on 16 vCPUs (AMD EPYC, Intel Xeon).", "r²SCAN response to a field in VASP, 4 runs (101 atoms): 1,795 to 3,575 s each on 16 vCPUs (AMD EPYC).", "r²SCAN+rVV10 force constants in VASP, 4 runs (101 atoms): 1,568 to 2,529 s each on 16 vCPUs (AMD EPYC, Intel Xeon).", "r²SCAN+rVV10 elastic constants in VASP, with no result: 2,791 s on 16 vCPUs (AMD EPYC).", "HSE06 levels in VASP, 4 runs (101 atoms): 233 to 358 s each on 16 vCPUs (AMD EPYC, Intel Xeon).", "r²SCAN optical spectrum in VASP, 4 runs (101 atoms): 992 to 1,572 s each on 16 vCPUs (AMD EPYC, Intel Xeon).", "r²SCAN+rVV10 elastic constants in VASP, 5 runs (101 atoms): 2,505 to 3,167 s each on 16 vCPUs (AMD EPYC).", "r²SCAN response to a field in VASP (again, by damped steps, as the Born charges had missed their sum rule) (101 atoms): 4,032 s on 16 vCPUs (Intel Xeon)."]}